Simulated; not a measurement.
{"formula": "C28H28CuN2O8", "space_group": "P-1", "property": "band gap and magnetic moments under pressure", "method": {"name": "r²SCAN+rVV10, from cells of slightly less and more volume with the shape and atoms relaxed, at 0 K", "program": "dft", "known_error": "In our tests of r²SCAN on nine mostly stiff crystals without moments, the gap's dE/d ln V was on average 1.0 eV from the measured one and its dE/dP 7 meV per GPa, though a soft crystal's error per GPa can be many times that, and those tests say nothing of a magnet's slopes."}, "notes": ["The remaining notes are on the crystal's structure and ground state.", "r²SCAN binds monovalent Cu in oxides too weakly against divalent Cu and the metal, by about 0.1 eV for each Cu atom in our test against measurement. So it makes Cu₂O unstable against CuO and Cu, though the real one is stable.", "Without a U, the gap in r²SCAN+rVV10 of a compound with moments on an open d shell can be several times too narrow.", "r²SCAN+rVV10 can choose the wrong magnetic order, or give one to a crystal that really has none."], "caution": "The crystal's structure or ground state is in some doubt; see the notes after the results.", "values": {"gap_slope_with_pressure_meV_per_GPa": null, "gap_slope_with_log_volume_eV": null, "least_direct_gap_slope_with_log_volume_eV": null, "log_moment_slope_with_log_volume": null, "hydrostatic_bulk_modulus_GPa": null}, "structure": {"cell": {"a": 7.532, "b": 7.584, "c": 11.101, "alpha": 83.39, "beta": 77.68, "gamma": 88.39}, "sites": [["N", "2i", 0.1464, 0.7794, 0.9754], ["H", "2i", 0.0366, 0.6533, 0.1486], ["H", "2i", 0.0983, 0.6446, 0.6828], ["H", "2i", 0.141, 0.1895, 0.6285], ["H", "2i", 0.2014, 0.5021, 0.356], ["H", "2i", 0.1897, 0.3632, 0.1073], ["H", "2i", 0.2769, 0.2896, 0.3155], ["H", "2i", 0.2696, 0.8871, 0.7997], ["H", "2i", 0.3185, 0.3633, 0.4524], ["H", "2i", 0.3177, 0.1035, 1.0215], ["H", "2i", 0.388, 0.7902, 0.571], ["H", "2i", 0.4351, 0.6088, 0.7443], ["H", "2i", 0.444, 0.2937, 0.7848], ["H", "2i", 0.4303, 0.9979, 0.2663], ["H", "2i", 0.4561, 0.7231, 0.0848], ["Cu", "1a", 0, 0, 0], ["C", "2i", 0.0258, 0.1989, 0.5837], ["C", "2i", 0.0432, 0.2843, 0.4647], ["C", "2i", 0.1091, 0.7107, 0.5894], ["C", "2i", 0.1271, 0.6367, 0.0606], ["C", "2i", 0.1378, 0.8802, 0.3508], ["C", "2i", 0.1519, 0.9686, 0.2235], ["C", "2i", 0.2196, 0.3645, 0.3934], ["C", "2i", 0.2134, 0.4769, 0.0372], ["C", "2i", 0.2587, 0.7687, 0.8652], ["C", "2i", 0.2718, 0.7891, 0.528], ["C", "2i", 0.2885, 0.8748, 0.4078], ["C", "2i", 0.3247, 0.4622, 0.9211], ["C", "2i", 0.3494, 0.6133, 0.8356], ["C", "2i", 0.4134, 0.2899, 0.8859], ["O", "2i", 0.0126, 0.9687, 0.1761], ["O", "2i", 0.3039, 0.1404, 0.9353], ["O", "2i", 0.3028, 0.0385, 0.1674], ["O", "2i", 0.4489, 0.9491, 0.3503]], "relaxed_in": "r²SCAN+rVV10", "starting_structure": "a measured one from the Crystallography Open Database"}, "ground_state": {"method": "r²SCAN+rVV10", "program": "dft", "energy_above_hull_meV_per_atom": 183, "band_gap_eV": 1.37, "magnetic_order": "ferromagnetic", "kind_of_order_is_decided_in_this_method": false}, "notes_on_the_results": {"notes": ["Under pressure the cell's shape doesn't follow smoothly, so the numbers that follow may be far off, and don't count as results. With 2% less and more volume (steps of 0.02 in ln V), and the shape and atoms relaxed, in the same magnetic order, the pressure changes by +0.16 and −0.17 GPa, which is a bulk modulus of 8.3 GPa. Each 1% of volume changes a by 0.76%, b by −0.07% and c by 0.48%, and the angles too. The r²SCAN+rVV10 gap changes by −50 meV when squeezed and by +52 meV when stretched, so dE/d ln V is 2.56 eV and dE/dP is −309.7 meV per GPa. The least direct gap changes by −50 meV when squeezed and by +51 meV when stretched, so its dE/d ln V is 2.53 eV and its dE/dP is −306.9 meV per GPa. The moments are too weak for a slope, at 0.018 μB per atom. From the squeezed cell to the stretched one, the integral of the spin density's size is 0.018, 0.018 and 0.018 μB per atom.", "The remaining notes are on the crystal's structure and ground state.", "The magnetic order is undecided, since the lowest states are too close to rank with confidence. The spins lie 7.5 Å or more apart and hardly couple, so they would be paramagnetic at all but the lowest temperatures."]}, "run_times": {"this_property": ["r²SCAN+rVV10 relaxation in a fixed cell, 11 runs (67 atoms, 72 k-points, spin-polarised): from 52 s (1 step) to 4.9 min (12 steps) on 16 vCPUs (AMD EPYC), summing to 38 min.", "r²SCAN+rVV10 single point with band energies, 3 runs (67 atoms, 72 k-points, spin-polarised): from 59 s (bands at 41 k-points) to 68 s (bands at 50 k-points) on 16 vCPUs (AMD EPYC), summing to 3.2 min.", "Together these used 11 vCPU-hours."]}}